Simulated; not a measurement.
{"formula": "LaAl12", "space_group": "I4/mmm", "property": "optical response and colour of a metal", "method": {"name": "r²SCAN", "program": "dft", "known_error": "In our tests on 21 metals, its reflectance near 633 nm missed the measured one by 4 percentage points in the median, but by 19 to 28 in copper, TiN and AuAl₂, and in an earlier test by 38 in VN."}, "notes": ["The spectrum is that of independent particles, without local fields or spin–orbit coupling. The free electrons' damping isn't calculated, but taken as 0.1 eV. The transitions between bands are smeared by 0.1 eV, and their lifetimes, which would smooth peaks and dips, are left out.", "A reflectance is a flat surface's at normal incidence, and the colour is that of its mirror reflection in daylight. They and ε are means over polarisations. The film is free-standing and has that mean ε, and the sunlight is AM1.5G. The sphere is far smaller than the wavelength, and a value for a range is a mean over photon energy.", "r²SCAN misplaces the f levels of La, so the transitions from or to them are unreliable.", "The lowest plasmon is taken as the first energy at which ε₁ rises through zero with an ε₂ under 2, or under 5 if that zero is sharp. The strongest peak of energy loss can lie far higher. Over 8 eV ε₁ often grazes zero, so the plasmon can be many eV wide, and another zero could have counted. Its energy hasn't been tested against measurement."], "structure": {"cell": {"a": 9.257, "c": 5.382}, "sites": [["La", "2a", 0, 0, 0], ["Al", "8f", 0.25, 0.25, 0.25], ["Al", "8i", 0.3566, 0, 0], ["Al", "8j", 0.277, 0.5, 0]], "relaxed_in": "r²SCAN", "starting_structure": "a calculated one from the Alexandria database"}, "values": {"unscreened_plasma_energy_of_free_electrons_eV": 6.49, "least_unscreened_plasma_energy_over_polarisations_eV": 6.38, "polarisation_of_plasmon_and_onset": "none, as they are those of the mean ε", "lowest_plasmon_eV": 14.72, "interband_onset_eV": null, "reflectance_percent": {"450 nm": 83, "550 nm": 84, "633 nm": 84, "650 nm": 84}, "permittivity_at_633_nm": {"ε1": -41, "ε2": 30}, "interband_ε2": {"0.5 eV": 221, "0.75 eV": 141, "1 eV": 97, "1.25 eV": 73, "1.5 eV": 58, "2 eV": 29, "3 eV": 11, "5 eV": 3.2}, "plasmonic_quality_−ε1/ε2_at_633_nm": 1.3, "colour_CIELAB": {"L*": 93, "a*": 0, "b*": 1, "C*": 1}, "sunlight_absorbed_by_an_opaque_piece_percent": 16, "daylight_through_a_10_nm_film_percent": 10, "width_of_hyperbolic_range_eV": 0.0, "absorption_of_a_small_sphere_in_water_um2_per_um3": {"400 to 700 nm": 5.1, "700 to 1350 nm": 1.3}, "mean_interband_ε2_from_800_to_2500_nm": 109}, "ground_state": {"method": "r²SCAN", "program": "dft", "energy_above_hull_meV_per_atom": 23, "magnetic_order": "none"}, "notes_on_the_results": {"notes": ["The free electrons' plasma energy is 6.49 eV (6.4 across c and 6.7 along c). With the transitions between bands, the lowest plasmon lies at 14.72 eV, where the mean ε₁ rises through zero and ε₂, with the free electrons' part, is 0.07.", "The mean ε₂ of the transitions between bands is already over 1 at 0.3 eV, the lowest energy that is looked at, so no onset is given. A clear window, in which it stays under 1 just above the plasmon, is looked for only where the plasmon lies under 5 eV.", "The absorption of a small sphere of it in water has no strong, clear peak between 0.5 and 5 eV, but rises to 52 μm² per μm³ by 5 eV. The sphere's plasmon needs ε₁ near −3.5 and a small ε₂."]}, "run_times": {"this_property": ["r²SCAN single point with independent-particle optics (13 atoms, 256 k-points, 128-point k-mesh for the optics, 107 bands, k·p interpolation between the k-points): 87 s on 4 vCPUs (AMD EPYC)."]}}